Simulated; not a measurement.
{"molecule": "Mo(CO)2(CNMe)", "what": "The cross section and rate for the ionisation of dicarbonyl(methyl isocyanide)molybdenum by electrons, with its polarisability, in the gas", "formula": "C4H3MoNO2", "ligands": {"CO": "carbonyl", "CNMe": "methyl isocyanide"}, "about": "Each species is calculated as one molecule in vacuum, in its lowest form found. Molecules are chosen to fill series, and some have never been made.", "series": ["The ions of M(CO)2(CNMe), in the gas", "The ions of Mo(CO)2L (L neutral), in the gas", "The ions of Mo(CO)ₙ(CNMe), in the gas"], "method": {"structure": "The lowest form found of the neutral, a singlet, from starts that the learned potential OrbMol-v2 proposed. It was relaxed in ωB97X-D3(BJ), in PySCF.", "cross_section": "The binary-encounter-Bethe (BEB) model of Kim and Rudd (Phys. Rev. A 50, 3954), a formula with no fitted constant, on the binding and kinetic energies of Hartree–Fock orbitals from PySCF 2.15.1. Those are in def2-TZVP. The level with the largest share (100%) of the orbital that ωB97X-D3(BJ)'s ion lacks is moved to ωB97M-V's vertical ionisation energy, as is any that lies above that, and the others keep Hartree–Fock's energies, which are often too deep. The rates depend strongly on those levels, so they're rougher than the peak. It's the total over all the ions that a collision gives, but leaves out excitation followed by autoionisation. Orbitals of like energies are listed together. Atoms beyond Ne have that basis uncontracted, and SBKJC core potentials, after Huo and Kim (Chem. Phys. Lett. 319, 576). Ionisation from those cores is left out.", "on_G₀W₀'s_levels": "The same sum, on ωB97X-D3(BJ)'s orbitals in that basis, with their binding energies from PySCF's G₀W₀ (density-fitted, by analytic continuation), and with no level moved. Each estimates a band of the photoelectron spectrum, without spin–orbit coupling, though beyond about 20 eV a real band often breaks up into satellites. Levels that DFT puts deeper than 40 eV only keep DFT's energies, and are marked so. A level's make-up is Löwdin's, in the free atoms' orbitals.", "dipole_and_polarisability": "ωB97M-V without its VV10 term, in PySCF, with all electrons in x2c-TZVPPall and diffuse functions. The polarisability is the electronic part alone, from the dipole in small static fields."}, "checks_against_measurements": ["On 1 measured peak cross section of a transition metal's compound, BEB on Hartree–Fock's levels is off by 0.30 Å² (2.0%), but that is too few to judge. BEB on G₀W₀'s levels is off by 9.7%.", "The rates, and the cross sections away from the peak, aren't checked.", "On 23 measured first photoelectron bands of transition metals' compounds (mostly closed shells), G₀W₀ is off by a mean of 0.25 eV (2.6%) and at most 0.7 eV, which passes the limit of 5% that was set beforehand. Their deeper levels aren't checked.", "On 16 measured polarisabilities (of hydrides, halides, three metallocenes and OsO4), ωB97M-V is off by a mean of 0.31 Å³ (3.6%), which passes the limit of 6% that was set beforehand, as do its trends. It had no case like this one, so this counts as unchecked."], "vertical_ionisation_energy_eV": {"ωB97M-V": 6.88, "PBE0-D3(BJ)": 7.07, "r²SCAN-D4": 7.1, "B2GP-PLYP-D3(BJ)": 7.24, "CCSD(T)": 7.11}, "Hartree–Fock_orbitals_[binding_eV,kinetic_eV,electrons]": [[7.5, 46.0, 2, "moved to the ionisation energy"], [7.6, 45.9, 2], [7.8, 46.1, 2], [13.1, 38.3, 4], [15.1, 52.0, 4], [15.7, 50.7, 6], [16.0, 47.8, 2], [16.4, 47.1, 2], [17.3, 28.9, 4], [20.0, 46.7, 2], [20.0, 68.6, 2], [20.4, 61.6, 2], [27.7, 43.4, 2], [34.4, 57.5, 2], [38.8, 76.4, 4], [48.9, 48.9, 6], [79.8, 32.4, 2], [307.6, 436.1, 8], [424.1, 601.7, 2], [559.9, 794.4, 4]], "BEB_cross_section_Å²": {"8 eV": 0.385, "10 eV": 1.67, "12 eV": 2.81, "15 eV": 4.4, "20 eV": 7.76, "30 eV": 13.0, "50 eV": 17.4, "70 eV": 18.5, "100 eV": 18.2, "200 eV": 14.8, "500 eV": 8.87, "1000 eV": 5.43}, "its_peak": {"eV": 77, "Å²": 18.6}, "BEB_rate_coefficient_for_Maxwellian_electrons_m³_per_s": {"kT = 2 eV": {"value": 1.7e-15, "with_the_methods'_highest_and_lowest_ionisation_energies": [1.5e-15, 1.7e-15]}, "kT = 3 eV": {"value": 8.1e-15, "with_the_methods'_highest_and_lowest_ionisation_energies": [7.5e-15, 8.1e-15]}, "kT = 5 eV": {"value": 3.5e-14, "with_the_methods'_highest_and_lowest_ionisation_energies": [3.4e-14, 3.5e-14]}, "kT = 10 eV": {"value": 1.4e-13, "with_the_methods'_highest_and_lowest_ionisation_energies": [1.4e-13, 1.4e-13]}}, "on_G₀W₀'s_levels": {"G₀W₀_levels_[binding_eV,kinetic_eV,electrons,make-up]": [[6.9, 47.7, 2, "69% Mo 4d"], [7.0, 48.1, 2, "66% Mo 4d"], [7.3, 49.0, 2, "65% Mo 4d, 22% O 2p"], [12.1, 40.0, 4, "40% C 2p, 37% N 2p"], [13.2, 50.4, 2, "31% C 2p, 22% Mo 4d"], [13.2, 55.7, 2, "49% O 2p, 21% C 2p"], [13.8, 51.4, 6, "50% O 2p, 30% C 2p"], [14.2, 47.6, 4, "44% O 2p, 38% C 2p"], [16.0, 29.6, 4, "51% C 2p, 23% H 1s"], [17.1, 66.0, 4, "44% O 2p, 23% C 2s"], [18.2, 44.1, 2, "32% C 2p, 22% N 2p"], [24.4, 45.3, 2, "41% C 2s, 35% N 2p"], [29.1, 58.1, 2, "49% N 2s, 25% C 2s"], [32.5, 77.5, 4, "58% O 2s"], [43.6, 49.2, 6, "96% Mo 4p", "DFT's"], [70.5, 32.8, 2, "94% Mo 4s", "DFT's"], [281.2, 435.4, 8, "99% C 1s", "DFT's"], [392.7, 601.1, 2, "99% N 1s", "DFT's"], [523.3, 793.7, 4, "100% O 1s", "DFT's"]], "BEB_cross_section_Å²": {"8 eV": 0.628, "10 eV": 1.99, "12 eV": 3.18, "15 eV": 5.4, "20 eV": 9.74, "30 eV": 15.6, "50 eV": 20.4, "70 eV": 21.4, "100 eV": 20.9, "200 eV": 16.8, "500 eV": 10.0, "1000 eV": 6.11}, "its_peak": {"eV": 74, "Å²": 21.4}, "BEB_rate_coefficient_for_Maxwellian_electrons_m³_per_s": {"kT = 2 eV": 2.1e-15, "kT = 3 eV": 9.9e-15, "kT = 5 eV": 4.3e-14, "kT = 10 eV": 1.7e-13}, "agreement": "Its first level, at 6.86 eV, is within 1% of ωB97M-V's vertical ionisation energy. Its peak is 16% above that on Hartree–Fock's levels, and its rate at kT = 3 eV is 22% above theirs."}, "in_ωB97M-V": {"dipole_moment_D": 5.61, "mean_polarisability_Å³": 16.7}, "atoms_in_ωB97X-D3(BJ)_Å": "Mo 0.000 0.000 0.000; C 1.055 -1.531 -0.355; O 1.717 -2.445 -0.623; C -0.773 -0.319 -1.699; O -1.192 -0.517 -2.762; C 1.377 1.037 -0.938; N 2.202 1.638 -1.519; C 3.182 2.150 -2.408; H 4.096 1.556 -2.338; H 3.414 3.186 -2.155; H 2.810 2.110 -3.434", "run_times": ["ωB97X-D3(BJ) relaxations of a neutral species, with its vibrations, and its single points in four functionals and with spin–orbit coupling, and its ions at that structure, its Hartree–Fock orbitals and its dipole in small fields, in PySCF (11 atoms): 1,690 s on 8 vCPUs (AMD EPYC).", "ωB97X-D3(BJ) single points of a neutral and its cation, with the neutral's Hartree–Fock orbitals and G0W0 levels, in PySCF (11 atoms): 109 s on 8 vCPUs (Intel Xeon)."]}